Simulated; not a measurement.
{"material": "amorphous Si₆₇N₃₃ at 2.723 g/cm³", "nominal_atomic_percent": {"N": 33.0, "Si": 67.0}, "how_its_cells_were_made": "Learned potentials (NEPs) cooled 6 melts of about 100 atoms (starting temperature 3100 to 3300 K) at 5.4 to 86 K/ps, at the stated density. Of several coolings of each, the amorphous one of lowest energy was annealed by the learned potential PET-MAD. The amorphous ones were 6 from NEP89. VASP, in r²SCAN+rVV10 without spin, then relaxed each glass's atoms at 0 K. Springs hindered gas molecules from forming while it was hot. The density is an input. So fast a quench leaves far more dangling bonds than a real film has, and the composition may really crystallise or unmix.", "cell": "Number 1 of 6. One cell's values scatter about the glass's.", "atoms_in_the_cell": {"N": 32, "Si": 65}, "structure": {"method": "A learned potential's quench, last relaxed in r²SCAN+rVV10 by our DFT code.", "cubic_cell_side_angstrom": 11.151, "positions_angstrom": {"N": [[1.68, 3.91, 10.45], [3.73, 10.08, 6.56], [5.58, 6.65, 9.17], [9.93, 4.37, 6.83], [0.77, 4.82, 4.9], [2.49, 3.66, 2.28], [3.87, 6.34, 5.89], [8.51, 4.34, 2.38], [10.79, 2.58, 3.0], [1.2, 8.81, 6.44], [10.4, 7.25, 5.42], [6.52, 5.97, 1.11], [1.56, 7.47, 3.88], [1.61, 6.06, 1.43], [7.92, 0.85, 10.1], [10.04, 2.9, 9.42], [3.15, 7.87, 8.19], [3.63, 2.45, 8.75], [8.25, 6.94, 10.06], [10.74, 7.3, 0.05], [10.16, 7.93, 8.3], [7.67, 4.51, 8.86], [9.29, 2.01, 0.89], [10.48, 6.21, 2.85], [1.12, 6.18, 7.2], [3.97, 5.4, 0.22], [10.43, 5.31, 9.31], [10.65, 4.47, 0.74], [6.97, 3.34, 0.3], [3.92, 6.47, 2.82], [3.36, 5.15, 8.55], [1.29, 3.4, 7.59]], "Si": [[5.92, 1.9, 4.51], [3.88, 5.51, 4.3], [1.54, 9.01, 4.71], [0.03, 8.95, 0.5], [7.41, 10.25, 6.92], [4.62, 5.33, 9.74], [4.91, 2.01, 9.79], [7.6, 9.71, 4.65], [10.47, 0.75, 5.88], [4.87, 6.5, 1.32], [3.9, 0.91, 3.94], [9.14, 4.15, 5.28], [2.45, 4.69, 0.8], [7.83, 7.06, 0.63], [5.29, 10.0, 9.53], [4.9, 8.04, 8.3], [3.68, 9.95, 4.79], [6.57, 2.63, 6.69], [9.97, 6.89, 9.71], [7.25, 6.25, 8.82], [8.45, 1.14, 7.07], [5.28, 7.45, 6.01], [5.05, 10.94, 7.36], [9.66, 2.16, 4.27], [7.51, 9.34, 1.21], [8.71, 7.55, 4.91], [6.41, 0.33, 1.7], [11.1, 10.55, 3.94], [5.52, 8.75, 4.03], [9.16, 9.44, 8.48], [2.45, 3.72, 8.86], [1.21, 1.63, 7.09], [1.79, 11.11, 8.89], [2.84, 6.36, 7.39], [2.15, 4.06, 4.07], [7.36, 6.66, 6.54], [2.77, 2.17, 5.45], [0.64, 1.16, 2.48], [7.67, 1.74, 0.42], [6.93, 4.39, 1.69], [2.46, 9.34, 7.5], [2.42, 7.26, 2.38], [2.22, 9.44, 1.39], [9.65, 9.89, 2.11], [7.73, 0.74, 3.65], [6.95, 4.59, 5.62], [11.08, 4.04, 10.3], [4.37, 1.11, 0.69], [9.84, 3.38, 1.77], [4.4, 2.08, 7.17], [0.5, 4.65, 6.65], [6.43, 3.74, 9.85], [2.79, 1.93, 2.15], [0.27, 6.4, 4.27], [3.33, 10.47, 10.76], [7.57, 10.24, 10.17], [5.72, 4.11, 3.72], [10.3, 0.59, 0.85], [5.18, 8.83, 1.61], [10.86, 10.66, 9.84], [9.37, 4.23, 8.48], [0.08, 7.58, 6.93], [8.98, 5.61, 3.49], [11.07, 6.06, 1.26], [9.36, 1.33, 9.21]]}}, "density": {"method": "It's an input.", "g_per_cm3": 2.72}, "pressure": {"method": "The static pressure at that density, in r²SCAN+rVV10 by our DFT code.", "known_error": "It was within 1.5 GPa of VASP's in 19 films. It depends on the quench, and isn't a prediction of a deposited film's stress.", "gpa": 0.0}, "thermal_conductivity": {"method": "Calculated by the harmonic theory of Allen and Feldman, in r²SCAN+rVV10 without spin, by our plane-wave PAW DFT code. That relaxed the cell's atoms again at its volume, to 0.003 eV/Å, and found its force constants by perturbation theory, at 500 eV and the k-point (¼, ¼, ¼). They were interpolated to 4×4×4 wavevectors. The long-ranged forces of the Born charges are left out in this cell, where the filled and empty levels at that k-point, which may be a defect's, lie within 0.5 eV, and the levels there are smeared by 0.05 eV. A mode's diffusivity sums its couplings to the others by the heat flux, and we gave that sum's delta function a Gaussian's standard deviation of 1.4 meV, which is four spacings of the lower half of the modes. The modes have Bose–Einstein statistics, and the structure is frozen at every temperature. Anharmonicity, the long free paths of sound waves, any electrons' heat and a film's interfaces are left out.", "known_error": "It failed its check, and can read far too low. For 17 films of silicon nitride, silicon and carbon at room temperature, it gave a median 0.7 of the measured value, and 0.4 to 1.0 for eight in ten. It told them apart no better than one constant does. Hydrogenated silicon came out at a third of the measured value, and a bulk diamond-like carbon at under a tenth. Three carbon films read 0.8 to 1.5 at room temperature, and 0.4 to 0.9 at 100 K.", "cautions": ["Some of these results are doubtful; see the notes after them."], "at_300_k_w_per_m_k": 0.931, "along_x_y_and_z_at_300_k_w_per_m_k": [1.01, 0.808, 0.98], "by_temperature_w_per_m_k": {"100 K": 0.448, "150 K": 0.654, "200 K": 0.787, "250 K": 0.873, "300 K": 0.931, "400 K": 1.0, "500 K": 1.04, "600 K": 1.06}, "notes_on_the_results": {"cautions": ["In this cell, halving or doubling the Gaussian changes the value at 100 K by 14%."]}}, "run_times": ["r²SCAN+rVV10 relaxation, perturbation theory and Allen–Feldman sums in our DFT code (97 atoms): 514 s on 16 vCPUs (AMD EPYC)."]}